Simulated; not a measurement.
{"formula": "K3P6N11", "space_group": "P4_132", "property": "refractive index and optical absorption", "method": {"name": "r²SCAN by independent particles, moved to HSE06's gap, without excitons, local fields, phonons or spin–orbit coupling", "program": "dft", "known_error": "In our tests on 54 crystals with direct gaps over 1.2 eV, it missed the refractive index measured below the gap by 3% on average, while Abbe numbers were about a quarter too high, and absorption near the edge was often only half the measured."}, "notes": ["The remaining notes are on the crystal's structure and ground state.", "The gap in r²SCAN is typically 20 to 30% too narrow, by our tests."], "structure": {"cell": {"a": 10.409}, "sites": [["K", "4a", 0.375, 0.375, 0.375], ["K", "8c", 0.7506, 0.7506, 0.7506], ["P", "24e", 0.0334, 0.8221, 0.5516], ["N", "8c", 0.2037, 0.2037, 0.2037], ["N", "12d", 0.125, 0.1976, 0.4476], ["N", "24e", 0.0139, 0.3556, 0.2791]], "relaxed_in": "r²SCAN", "starting_structure": "a calculated one from the Materials Project"}, "values": {"refractive_index_at_long_wavelengths": 1.82, "electronic_permittivity": 3.3, "refractive_index_at_589_nm": 1.84, "abbe_number": 48, "onset_of_direct_absorption_at_1_per_μm_eV": 6.02, "onset_above_band_gap_eV": 0.62, "onset_of_direct_absorption_at_10_per_μm_eV": 6.71, "direct_absorption_at_589_nm_per_μm": 0, "efficiency_of_an_ideal_solar_cell_0.5_μm_thick_by_direct_absorption_percent": 0.0}, "ground_state": {"method": "r²SCAN", "program": "dft", "energy_above_hull_meV_per_atom": 0, "magnetic_order": "none"}, "notes_on_the_results": {"notes": ["Every transition is moved up by 0.83 eV, which makes the least direct gap 5.40 eV, as in HSE06. That is also its band gap.", "The transition across r²SCAN's least direct gap, at Γ, is forbidden or nearly so: its Kane energy 2|p|²/m is under 0.01 eV. The first transition at that point whose mean Kane energy is 1 eV or more lies 0.61 eV higher.", "Direct absorption that is under 1 per μm, but can still matter in a thick piece, begins at the least direct gap of 5.40 eV.", "Up to 12 eV, the mean ε₂, smoothed by 0.1 eV, has peaks of 3.4 at 7.9 eV and 4.7 at 10.2 eV.", "The onsets share the error of HSE06's gap. In our tests on crystals other than halides to which it gave 4 to 6 eV, HSE06 missed 14 measured band gaps by 0.4 eV on average, nearly always too narrow, and 28 edges of absorption by as much, either way."]}, "run_times": {"this_property": ["HSE06 single point with band energies (80 atoms, 4 k-points, bands at 2 k-points): 38 s on 32 vCPUs (Intel Xeon).", "r²SCAN single point with independent-particle optics (80 atoms, 3×3×3 k-mesh, 463 bands, k·p interpolation between the k-points): 69 s on 16 vCPUs (AMD EPYC).", "r²SCAN single point with independent-particle optics (80 atoms, 3×3×3 k-mesh, 1 k-point for the optics, 150 empty bands): 43 s on 16 vCPUs (AMD EPYC).", "Together these used 50 vCPU-minutes."]}}